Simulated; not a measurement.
{"formula": "NiIrGa2", "space_group": "P4/mmm", "property": "relaxed structure and formation energy", "method": {"name": "r²SCAN", "program": "our DFT code", "known_error": "On alloys and other crystals with few anions or none in our tests, it missed measured formation enthalpies by 0.05 eV per atom and volumes by 1.5% on average. Its competing phases and elements may have used any of our builds. Put on one zero, their energies agreed within 0.13 meV per atom in nine of ten, but about one magnetic run in fifty ended in another state."}, "notes": ["A learned potential took the relaxation's first steps, and DFT finished it. No distortion of lower symmetry was looked for, except any that an order of spins or orbitals brings, so the crystal may be unstable against one.", "The values with spin–orbit coupling rest on a further run, with no atom moved. All the others leave it out. In our tests on six compounds, our DFT code and VASP differed by 0.01 eV per atom on average in the coupling's effect on the formation energy.", "The hull is built from a list of measured and predicted phases of these elements, in the same method. Most of those were relaxed by a learned potential and then loosely by DFT, which in a few left the potential's cell as it was.", "In our tests the cohesive energies of 22 transition metals missed by 0.4 eV per atom on average, and a compound carries its elements' errors in proportion.", "The states at the Fermi level are averaged over about 0.1 eV.", "The formation energy is relative to ferromagnetic fcc Ni, fcc Ir and α-Ga.", "Our list of phases has no other structure of this formula, so none was compared."], "values": {"formation_energy_eV_per_atom": -0.383, "energy_above_hull_meV_per_atom": 55, "cohesive_energy_eV_per_atom": 4.75, "band_gap_eV": 0.0, "states_at_fermi_level_per_eV_per_atom": 0.33, "unenhanced_sommerfeld_coefficient_mJ_per_K2_per_mol_of_atoms": 0.78, "density_g_per_cm3": 12.54, "volume_Å3_per_atom": 12.92, "magnetic_order": "none", "formation_energy_with_spin_orbit_eV_per_atom": -0.368, "band_gap_with_spin_orbit_eV": 0.0, "states_at_fermi_level_with_spin_orbit_per_eV_per_atom": 0.36, "dimensions_of_bonding": 3, "is_polar": false, "nearest_neighbours_Å": {"Ni–Ga": 2.5, "Ir–Ga": 2.62}, "neighbours": {"Ni": "8 Ga at 2.50 Å, 4 Ni at 2.93 Å and 2 Ir at 3.01 Å", "Ir": "8 Ga at 2.62 Å, 4 Ir at 2.93 Å and 2 Ni at 3.01 Å", "Ga": "4 Ni at 2.50 Å, 4 Ir at 2.62 Å and 5 Ga (1 at 2.81 and 4 at 2.93 Å)"}, "lowest_mixture_of_other_formulas": [{"formula": "Ir3Ga5", "space_group": "P-4n2", "share_of_atoms": 0.4, "formation_energy_eV_per_atom": -0.517, "structure_is_from": "the Materials Project"}, {"formula": "Ni5Ga3", "space_group": "Cmmm", "share_of_atoms": 0.4, "formation_energy_eV_per_atom": -0.359, "structure_is_from": "the Materials Project"}, {"formula": "IrGa", "space_group": "C2/m", "share_of_atoms": 0.2, "formation_energy_eV_per_atom": -0.441, "structure_is_by_analogy": true}], "energy_above_that_mixture_meV_per_atom": 55}, "structure": {"cell": {"a": 2.932, "c": 6.013}, "sites": [["Ni", "1a", 0, 0, 0], ["Ir", "1b", 0, 0, 0.5], ["Ga", "2h", 0.5, 0.5, 0.2338]], "relaxed_in": "r²SCAN", "before_relaxation": {"source": "a calculated one from the Alexandria database", "space_group": "P4/mmm", "cell": {"a": 2.97, "c": 6.084}, "sites": [["Ni", "1a", 0, 0, 0], ["Ir", "1b", 0, 0, 0.5], ["Ga", "2h", 0.5, 0.5, 0.2349]]}}, "notes_on_the_results": {"notes": ["The IrGa in the mixture lies 11 meV per atom below a measured form, which is in space group Pm-3m (COD 1523837).", "No lower state came from starting with parallel or opposed spins."]}, "run_times": {"relaxation_and_ground_state": ["The learned potential PET-OMat, first guess at the structure, which DFT may not use (4 atoms): 9 s on 4 vCPUs (AMD EPYC).", "Our DFT code, r²SCAN single point, 9 runs: from 8 s (4 atoms, 576 k-points, light settings) to 20 s (8 atoms, 288 k-points, spin-polarised, light settings) on 4 vCPUs (Intel Xeon), summing to 1.9 min.", "Our DFT code, r²SCAN relaxation (4 atoms, 726 k-points, 6 steps): 12 s on 4 vCPUs (Intel Xeon).", "Our DFT code, r²SCAN relaxation (4 atoms, 4,046 k-points, 6 steps): 7 s on 16 vCPUs (AMD EPYC).", "Our DFT code, r²SCAN single point with band energies (4 atoms, 968 k-points, bands at 364 k-points): 15 s on 4 vCPUs (Intel Xeon).", "Our DFT code, r²SCAN single point with density of states (4 atoms, 2,744 k-points): 24 s on 4 vCPUs (Intel Xeon).", "Our DFT code, r²SCAN+SOC single point with density of states (4 atoms, 2,744 k-points): 16 s on 16 vCPUs (AMD EPYC).", "Together these used 18 vCPU-minutes."]}}